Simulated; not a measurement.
{"formula": "PdHfF6", "space_group": "R-3", "property": "surface energy and band edges", "of": {"face": "(0 0 0 1)", "termination": "half a plane of Pd, with 3 F at 1.29 Å beneath it as cut"}, "method": {"name": "r²SCAN on a slab, with HSE06 for the band edges that are marked so", "program": "dft", "known_error": "Magnets with a gap are untested, and on ten faces of other crystals ionisation energies were on average 0.8 eV too low in r²SCAN and 0.4 eV off in HSE06, and up to 1.7 and 1.1 too low."}, "notes": ["The slab was started in the crystal's magnetic order, and no other was tried at the face.", "The band edges are the crystal's own, and leave out the face's states in the gap.", "The moments are sizes, for each element's outermost atoms, however deep those lie. Each is within a sphere whose radius is about 0.4 of its atom's shortest bond, so a change in that bond at the face changes the value by that alone.", "The cut leaves half of one plane on each side, and a face that ends in a whole plane can have very different values.", "The cut breaks 12.1 Pd–F (2.17 Å) bonds per nm², for the two new faces together.", "The slab's atoms weren't shaken in DFT, so any distortion that orders the orbitals at the face may have been missed. In our tests with a U on six faces whose ions have a choice of orbitals, shaking lowered two surface energies, by 12 and 23%.", "The slab is bare and stoichiometric. A learned potential (PET-OMat) chose its cut and starting positions, from which r²SCAN relaxed it, with its middle held. A reconstruction may have been missed.", "The values leave out spin–orbit coupling.", "The remaining notes are on the crystal's structure and ground state.", "r²SCAN can choose the wrong magnetic order, or give one to a crystal that really has none."], "caution": "Some of these results are doubtful; see the notes after them.", "structure": {"cell": {"a": 5.351, "c": 14.697}, "sites": [["Pd", "3a", 0, 0, 0], ["Hf", "3b", 0, 0, 0.5], ["F", "18f", 0.0135, 0.3792, 0.2458]], "relaxed_in": "r²SCAN", "starting_structure": "a calculated one, made by putting other elements into a structure from the Materials Project or the Crystallography Open Database and relaxing it with the learned potential PET-OMat", "slab": {"atoms": 80, "thickness_A": 24.5, "surface_cell": {"a": 5.35, "b": 9.27, "gamma": 90.0}}}, "values": {"surface_energy_J_per_m2": 0.52, "ionisation_energy_eV": 8.3, "electron_affinity_eV": 5.7, "ionisation_energy_hse06_eV": 9.45, "electron_affinity_hse06_eV": 5.02, "gap_at_face_eV": 1.94, "filled_surface_states_above_valence_top_eV": 0.36, "empty_surface_states_below_conduction_bottom_eV": 0.3, "tensile_surface_stress_averaged_over_directions_N_per_m": 0.0, "outer_atoms_move_out_from_slab_middle_A": {"Pd": -1.21}, "moment_within_spheres_of_topmost_atoms_μB": {"Pd": 0.0}, "their_moment_within_spheres_in_the_crystal_μB": {"Pd": 1.47}}, "ground_state": {"method": "r²SCAN", "program": "dft", "energy_above_hull_meV_per_atom": 36, "magnetic_order": "antiferromagnetic"}, "notes_on_the_results": {"notes": ["Relaxing forms new Pd–F bonds of 2.00 Å in place of severed ones.", "It moves Pd atoms by up to 1.3 Å, so the values are of a face that has rearranged, and may no longer end as it was cut.", "The remaining notes are on the crystal's structure and ground state.", "Without a U, the gap in r²SCAN of a compound with moments on an open d shell can be several times too narrow."]}, "run_times": {"this_property": ["The learned potential PET-OMat, first guess at the structure, which DFT may not use (16 atoms): 14 s on 4 vCPUs (Intel Xeon).", "The learned potential PET-OMat, screening and relaxations of candidate slabs, 4 runs: from 81 s (at most 96 atoms, 1 face) to 14 min (at most 96 atoms, 13 faces) on 16 vCPUs (AMD EPYC), summing to 22 min.", "r²SCAN relaxation in a fixed cell, 6 runs (6 k-points, spin-polarised, cell with vacuum): from 66 s (48 atoms, 6 steps) to 3.3 min (96 atoms, 5 steps) on 16 vCPUs (Intel Xeon), summing to 14 min.", "r²SCAN single point, 12 runs (spin-polarised): from 10 s (16 atoms, 60 k-points) to 2.7 min (80 atoms, 12 k-points, cell with vacuum) on 16 vCPUs (Intel Xeon), summing to 14 min.", "r²SCAN single point with band energies, 3 runs (bands at 22 k-points, spin-polarised, cell with vacuum): from 6.0 min (80 atoms, 12 k-points) to 10 min (96 atoms, 12 k-points) on 16 vCPUs (Intel Xeon), summing to 24 min.", "r²SCAN single point with band energies (16 atoms, 32 k-points, bands at 1 k-point, spin-polarised): 28 s on 4 vCPUs (Intel Xeon).", "HSE06 single point with band energies (16 atoms, 32 k-points, bands at 3 k-points, spin-polarised): 61 s on 16 vCPUs (AMD EPYC).", "HSE06 single point, 3 runs (6 k-points, spin-polarised, cell with vacuum): from 4.2 min (48 atoms) to 7.2 min (64 atoms) on 16 vCPUs (Intel Xeon), summing to 16 min.", "Together these used 24 vCPU-hours.", "These runs were for 3 cuts of its faces together."]}}